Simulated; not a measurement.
{"what": "Modifying a surface, as before an etch: added HF, on a rearranged form of bare anatase TiO₂(001)", "coverage": "9 HF molecules in the cell, which is 7.0 per nm², or 1 for each (1×1) cell of the unreconstructed face", "series": "The coverage changes, through 1, 2, 4, 7, 9 and 14 in the cell.", "method": "Plane-wave PAW DFT in our DFT code, with a smooth cutoff centred on 570 eV, a Γ-centred 2×2 mesh, a dipole correction, and Gaussian smearing of 0.02 eV, extrapolated to zero. Slabs and gases were relaxed in r²SCAN+rVV10. RPBE, rev-vdW-DF2 and HSE06 are single points on the r²SCAN+rVV10 structures and lattice, and of those only rev-vdW-DF2 has dispersion. The cell keeps the untreated lattice, so a modified layer can be strained. Energies have no zero-point, thermal or spin–orbit terms, and none is a barrier. Each slab's energy had a search for lower electronic states, spin-polarised ones included (a lighter one in HSE06). Each gas is the lowest of a few shapes, in each functional's own lowest spin, which needn't be the measured ground state.", "starting_surface": "Ti₃₆O₇₂, over 128.3 Å². The slab was cut from the bulk crystal, with 4 trilayers, of which the lowest 2 are held. Its back is bare and relaxed. This slab is the plain cut, which leaves out any reconstruction of the real clean face. An adsorbate can open its strained Ti–O–Ti bridges. All that, and any count in its name, describes the surface as it was first made. A further search with nothing added, on learned potentials and then in DFT, found a rearranged form, which is the start here. Its energy against the first, in eV a cell, is -0.79 in r²SCAN+rVV10, -2.06 in RPBE and -0.95 in rev-vdW-DF2. Back bonds broken: 8 Ti–O. New ones: 3 Ti–O. Atoms other than H, N, O, S and halogens that lie over 1.2 Å from the first places that they best match: 2 Ti (up to 2.6 Å). Its top, from which heights count, lies 1.7 Å above the first form's. A real surface needn't have this form.", "search": "Basin hopping with short anneals, on the learned potentials PET-MAD-XS and PET-MAD-S (1.6), which have no spin, tried 16,145 structures, with the added atoms on the surface, in its bonds and beneath it. From the lowest, 200 more were tried on another learned potential. The lowest from a search that began on the surface as it was first made was a start and a candidate too. The lowest structures at a neighbouring coverage (after a further search) and with other added elements were also tried here, first on a learned potential. The structure shown was missed by this coverage's own search, and found by a further search from a neighbouring coverage's lowest. The surface's own atoms could move, but none was added or lost. A structure didn't count if a molecule had come off (but for a hydride that hydrogen bonds hold), if two like added atoms had bonded, if one lay among the held atoms, or if it stood over 6 Å above the starting top. DFT calculated 25 of them and relaxed 24, with PET-MAD-S choosing the optimiser's steps. The lowest in this cell needn't be the real surface's form, nor one that it can reach.", "known_errors": "This surface's values haven't been checked against measurements. On elemental metals, r²SCAN+rVV10 overbound 14 measured adatoms by a mean 12% of their bonds (0.41 eV), and RPBE erred by 5%. Against nine measured enthalpies of reactions among main-group gases, the bare electronic energies were off by a mean 2% (0.16 eV) in r²SCAN+rVV10, 8% in RPBE, 5% in rev-vdW-DF2 and 2% in HSE06. Against four of tungsten's fluorides, which also lack spin–orbit coupling, r²SCAN+rVV10 overbound by a mean 7% (0.9 eV). Removal energies haven't been checked against measurements, and aren't etch rates. They can jump by several eV between coverages, with how well the hole heals. Of about 1,600 whose remaining atoms another calculation also reached, a fifth were over 10% lower with the rest in its lowest known form. RPBE's removal energies can be far below the others'. In one test each on Si, TiN and HfO₂, relaxing the slabs in RPBE at its own volume raised them by 1, 5 and 19% (up to 0.65 eV), which closed under a fifth of that difference. A second search, twice as hard and from another seed, ended over 0.05 eV a cell above or below the first in 3 of 78 plain overlayers, and in 33 of 76 rebuilt layers. Those 33 differed by a median 3% of the mean reaction energy (0.04 eV), and four by over 10%. On the same structures and one k-point, VASP differed from our DFT code by a mean 0.7% in both 173 reaction energies (0.01 eV) and 100 removal energies (0.03 eV). Lower structures can still have been missed. A rebuilt layer's shift of levels depends on the structure that its search ended in, which all the methods share. In 76 such layers a second search moved it by a mean 22% (0.24 eV) in r²SCAN+rVV10, and by up to 2 eV, with a change of sign. It moved 78 plain overlayers' shifts by a mean 4%, and seven of those by 0.05 to 0.5 eV.", "lowest_structure_in_r²SCAN+rVV10": "Back bonds broken in the cell: 7. Added atoms that lie beneath a neighbour, other than H on N, O or a halogen: 0. Atoms other than H, N, O, S and halogens that lie over 1.2 Å from the starting places that they best match: 2 Ti (up to 2.6 Å). Still whole: 0 of the 9 HF. New bonds among the surface's own atoms: 6 Ti–O. Formed, and still on the surface: 4 H₂O (3 bonded to an atom of the surface).", "reaction_energies_eV (negative is downhill)": [{"reaction": "HF(g) → HF(surface, split or whole)", "mean_from_the_starting_surface": {"r²SCAN+rVV10": -1.64, "RPBE": -0.87, "rev-vdW-DF2": -1.39, "HSE06": -1.31}, "methods_on_its_sign": "they agree", "mean_from_7_to_9_in_the_cell": {"r²SCAN+rVV10": -1.24, "RPBE": -0.61, "rev-vdW-DF2": -1.03, "HSE06": -0.93}}], "taking_off_an_atom": {"about": "The energy to take one atom of the surface into the gas, alone or with ligands from within 5 Å. PET-MAD-S ranked up to 12 unlike atoms that have enough within that reach, mostly with only their own and the nearest others, and DFT relaxed what the easiest of those left behind. That had no further search, so each value is an upper bound on its reaction's energy in this cell. A lone atom was taken from a modified site. Bonds and moves are net changes, since a like atom can drop into the hole. Only these products were tried.", "from_this_surface": [{"leaves_as": "TiF₄(g)", "its_unpaired_electrons_in_r²SCAN+rVV10": 0, "energy_eV": {"r²SCAN+rVV10": 4.35, "RPBE": 1.68, "rev-vdW-DF2": 3.47, "HSE06": 3.34}, "methods_on_the_sign": "they agree", "bonds_cut": {"Ti–O": 3, "Ti–F": 3}, "its_ligands": "It had 3 of its 4 ligands, and took 1 from other atoms.", "atoms_tried": 9, "largest_move_of_the_rest_Å": 4.45, "with_the_rest_in_its_lowest_known_form": {"about": "Another calculation reached a lower structure of the remaining atoms, by taking TiF₄ off the surface with added HF (9 in the cell), in another structure of that surface. Getting there from this one may take several hops, which weren't calculated.", "energy_eV": {"r²SCAN+rVV10": 3.86, "RPBE": 0.77, "rev-vdW-DF2": 2.91, "HSE06": 2.54}}}, {"leaves_as": "H₂O(g)", "its_unpaired_electrons_in_r²SCAN+rVV10": 0, "energy_eV": {"r²SCAN+rVV10": 0.97, "RPBE": -0.01, "rev-vdW-DF2": 0.75, "HSE06": 0.48}, "methods_on_the_sign": "too near zero to tell", "bonds_cut": {"Ti–O": 1}, "net_bonds_gained_by_the_rest": {"Ti–F": -1}, "its_ligands": "It had 2 of its 2 ligands already.", "atoms_tried": 12, "largest_move_of_the_rest_Å": 1.91}]}, "the_modified_layer": {"about": "All in r²SCAN+rVV10, as means over each group. For the surface's own atoms, two numbers are the values before and after the modification. Bonds are judged by distance. A back bond joins two of the starting surface's atoms, other than H and terminal groups, and counts as broken once it's 25% longer or another atom has gone into it. ICOHP (more negative for a stronger covalent bond, and not a bond energy) and the bond order ICOBI come from our DFT code's own, still provisional projection, and compare only between bonds of the same elements. Bader's charges are left out where their basins are in doubt. Löwdin's depend on the projection, and show only trends.", "added_atoms": [{"atoms": "5 F, bonded to 2 Ti", "height_over_those_Å": 0.02, "Bader_charge_e": -0.74, "Löwdin_charge_e": -0.5, "F–Ti": {"length_Å": 1.991, "range_Å": [1.87, 2.15], "ICOHP_eV": -3.22, "ICOBI": 0.37}}, {"atoms": "4 F, bonded to 1 Ti", "height_over_those_Å": 1.77, "Bader_charge_e": -0.68, "Löwdin_charge_e": -0.48, "F–Ti": {"length_Å": 1.83, "range_Å": [1.81, 1.87], "ICOHP_eV": -5.26, "ICOBI": 0.74}}, {"atoms": "9 H, bonded to 1 O", "height_over_those_Å": 0.11, "Bader_charge_e": 0.63, "Löwdin_charge_e": 0.43, "H–O": {"length_Å": 0.979, "range_Å": [0.96, 1.04], "ICOHP_eV": -9.12, "ICOBI": 0.75}}], "lowest_and_highest_added_atom_over_the_starting_top_Å": [-2.38, 0.49], "mean_distance_to_the_nearest_like_added_atom_Å": {"H": 1.68, "F": 2.56}, "the_surface's_atoms": [{"atoms": "1 O, bonded to 1 H of the added atoms", "rise_Å": -0.33, "Bader_charge_e": [-1.08, -1.16], "change_of_Löwdin_charge_e": -0.05, "back_bonds_an_atom": {"before": 2.0, "kept": 1.0, "broken": 1.0}, "kept_back_bonds": {"to": "Ti", "length_Å": [1.838, 1.843], "ICOHP_eV": [-5.74, -5.8], "ICOBI": [0.966, 0.969]}}, {"atoms": "3 O, bonded to 2 H of the added atoms", "rise_Å": 1.24, "Bader_charge_e": [-1.12, -1.21], "change_of_Löwdin_charge_e": 0.04, "back_bonds_an_atom": {"before": 2.0, "kept": 1.0, "broken": 1.0}, "kept_back_bonds": {"to": "Ti", "length_Å": [1.818, 2.135], "ICOHP_eV": [-6.35, -2.73], "ICOBI": [1.087, 0.365]}}, {"atoms": "1 lifted O, bonded to 2 H of the added atoms", "rise_Å": 1.98, "Bader_charge_e": [-1.13, -1.21], "change_of_Löwdin_charge_e": 0.02, "back_bonds_an_atom": {"before": 2.0, "kept": 0.0, "broken": 2.0}}, {"atoms": "4 Ti, bonded to 1 F of the added atoms", "rise_Å": -0.28, "Bader_charge_e": [2.3, 2.38], "change_of_Löwdin_charge_e": 0.03, "back_bonds_an_atom": {"before": 4.8, "kept": 4.5, "broken": 0.2, "new": {"O": 0.5}}, "kept_back_bonds": {"to": "O", "length_Å": [1.903, 1.929], "ICOHP_eV": [-4.88, -4.65], "ICOBI": [0.772, 0.705]}}, {"atoms": "2 Ti, bonded to 2 F of the added atoms", "rise_Å": 0.06, "Bader_charge_e": [2.31, 2.4], "change_of_Löwdin_charge_e": 0.06, "back_bonds_an_atom": {"before": 5.0, "kept": 4.0, "broken": 1.0}, "kept_back_bonds": {"to": "O", "length_Å": [1.905, 1.932], "ICOHP_eV": [-4.81, -4.5], "ICOBI": [0.767, 0.687]}}, {"atoms": "2 Ti, bonded to 3 F of the added atoms", "rise_Å": -0.49, "Bader_charge_e": [2.29, 2.46], "change_of_Löwdin_charge_e": 0.12, "back_bonds_an_atom": {"before": 4.5, "kept": 2.5, "broken": 2.0, "new": {"O": 0.5}}, "kept_back_bonds": {"to": "O", "length_Å": [1.905, 1.929], "ICOHP_eV": [-4.69, -4.36], "ICOBI": [0.727, 0.661]}}], "broken_back_bonds_in_the_cell": 7, "held_by_hydrogen_bonds_alone": {"H₂O": 1}}, "levels_eV": {"about": "The edges are the highest filled and lowest empty levels on the mesh, from the vacuum over the top face. The whole slab's are often states of its untreated back, so the upper half's take only levels with a third or more of their weight above about the starting slab's middle, and can jump by 1 eV or more as a level crosses that share. They are a thin slab's, which may be surface states, and aren't the bulk's ionisation energy or electron affinity.", "edges": {"r²SCAN+rVV10": {"before": {"whole_slab": [-7.1, -4.71], "upper_half": [-7.31, -4.43]}, "after": {"whole_slab": [-7.13, -4.86], "upper_half": [-7.56, -4.86]}}, "HSE06": {"before": {"whole_slab": [-7.83, -4.29], "upper_half": [-8.03, -4.0]}, "after": {"whole_slab": [-7.9, -4.49], "upper_half": [-8.33, -4.49]}}}, "rise_of_the_vacuum_level_over_the_held_atoms'_potential": {"r²SCAN+rVV10": 0.03, "RPBE": 0.05, "rev-vdW-DF2": 0.01, "HSE06": 0.07}}, "other_structures": {"others_that_r²SCAN+rVV10_relaxed_to_within_0.01_to_0.2_eV_a_cell": 8, "some_with_other_sites_or_bonds (which needn't be the next lowest)": [{"r²SCAN+rVV10_energy_above_this_one_eV_a_cell": 0.02, "added_atoms": "9 H bonded to 1 O; 5 F bonded to 1 Ti; 4 F bonded to 2 Ti. Broken bonds of the surface's own: 8. New ones: 6."}, {"r²SCAN+rVV10_energy_above_this_one_eV_a_cell": 0.05, "added_atoms": "9 H bonded to 1 O; 6 F bonded to 2 Ti; 3 F bonded to 1 Ti. Broken bonds of the surface's own: 7. New ones: 6."}, {"r²SCAN+rVV10_energy_above_this_one_eV_a_cell": 0.07, "added_atoms": "9 H bonded to 1 O; 5 F bonded to 1 Ti; 4 F bonded to 2 Ti. Broken bonds of the surface's own: 6. New ones: 7."}]}, "structure": {"about": "Relaxed in r²SCAN+rVV10, in Cartesian Å, and without its 54 deepest atoms.", "cell": [[11.325, 0.0, 0.0], [0.0, 11.325, 0.0], [0.0, 0.0, 28.0]], "added": ["H 8.62 4.60 12.34", "H 10.01 3.90 12.32", "H 8.40 2.58 12.09", "H 8.16 0.96 12.04", "H 2.30 1.79 11.83", "H 0.53 8.17 11.83", "H 7.68 6.82 11.81", "H 1.51 9.37 11.73", "H 3.15 0.49 11.61", "F 3.26 9.67 11.48", "F 0.26 2.08 11.47", "F 7.61 9.10 11.46", "F 11.29 5.55 11.45", "F 7.51 11.27 9.93", "F 11.22 7.50 9.77", "F 3.82 11.31 9.64", "F 11.26 3.71 9.57", "F 7.56 7.49 9.47"], "others": ["O 9.10 3.79 12.63", "O 7.88 1.80 11.66", "O 0.57 9.12 11.63", "O 3.19 1.47 11.61", "O 7.65 5.90 11.52", "O 3.75 3.78 10.06", "O 3.78 7.40 10.05", "O 0.04 11.22 9.98", "O 7.58 3.70 9.94", "Ti 3.74 9.16 9.74", "Ti 7.55 5.49 9.72", "Ti 0.01 1.67 9.70", "Ti 7.51 9.37 9.68", "Ti 11.30 5.58 9.64", "Ti 7.55 1.95 9.63", "Ti 3.77 2.03 9.61", "Ti 11.31 9.49 9.55", "Ti 3.78 5.59 9.48", "O 5.66 9.36 9.32", "O 5.67 1.85 9.30", "O 9.42 9.41 9.28", "O 9.46 1.77 9.26", "O 1.83 5.63 9.25", "O 9.44 5.60 9.24", "O 5.68 5.59 9.24", "O 1.87 1.86 9.22", "O 1.88 9.29 9.21", "O 3.79 9.29 7.70", "O 7.55 1.85 7.69", "O 3.78 1.98 7.69", "O 7.52 9.48 7.67", "O 11.31 9.46 7.66", "O 3.76 5.60 7.64", "O 0.00 1.75 7.64", "O 7.56 5.56 7.62", "O 11.30 5.67 7.62", "Ti 5.64 9.40 7.28", "Ti 5.66 1.85 7.28", "Ti 9.47 1.84 7.27", "Ti 1.86 1.85 7.27", "Ti 1.94 9.40 7.27", "Ti 9.39 9.41 7.26", "Ti 5.74 5.62 7.26", "Ti 9.41 5.62 7.26", "Ti 1.81 5.63 7.25", "O 5.60 11.29 6.87", "O 1.98 11.28 6.86", "O 9.40 7.52 6.86", "O 9.47 3.72 6.86", "O 5.70 7.51 6.86", "O 1.83 3.74 6.86", "O 5.68 3.73 6.85", "O 1.87 7.51 6.85", "O 9.40 11.28 6.85"]}, "run_times": ["r²SCAN+rVV10 relaxation of the starting surface in our DFT code, with other functionals' single points, 2 runs (108 atoms): 575 to 1,186 s each on 16 vCPUs (AMD EPYC, AMD EPYC 9755).", "r²SCAN+rVV10 relaxations of a gas in our DFT code, with other functionals' single points, 3 runs (2 to 5 atoms): 167 to 1,851 s each on 8 vCPUs (AMD EPYC).", "relaxations with the treatment undone, on the learned potential PET-MAD-S (1.6): 58 s on 16 vCPUs (AMD EPYC 9755).", "HSE06 single points in our DFT code, from r²SCAN+rVV10's states, 2 runs (108 to 126 atoms): 47 to 129 s each on one H100.", "basin hopping on the learned potentials PET-MAD-XS and PET-MAD-S (1.6), 4 runs (126 atoms): 3,518 to 7,233 s each on 16 vCPUs (AMD EPYC, Intel Xeon).", "random changes to structures, with no calculation: 12 s on 4 vCPUs (AMD EPYC).", "relaxations with a learned potential, and not DFT, 4 runs (126 atoms): 4 to 51 s each on one shared H100.", "r²SCAN+rVV10 relaxations of a coverage's candidates in our DFT code, with other functionals' single points, 2 runs (126 atoms): 3,975 to 7,748 s each on 16 vCPUs (AMD EPYC 9755).", "r²SCAN+rVV10 relaxations of the surfaces that products leave behind, in our DFT code, with other functionals' single points (123 atoms): 4,711 s on 16 vCPUs (AMD EPYC 9755)."]}